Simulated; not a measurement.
{"formula": "K2RuONCl5", "space_group": "Pnma", "property": "orbital make-up of the electronic states", "method": {"name": "r²SCAN, with Löwdin's projections of the states", "program": "our DFT code", "known_error": "In our tests on 61 crystals, our DFT code and VASP agreed within 0.05 eV on a centre and 1 point on a share nine times in ten, but another choice of orbitals often changes a share by 10 to 60% of itself, and typically moves a centre by 0.1 eV, or by 0.3 for an early metal's d and 0.7 for a metal's p."}, "notes": ["Our DFT code projects the states on free atoms' orbitals, made orthogonal by Löwdin's method, and our own script averages over energy, so counts and shares are approximate.", "A shell's centre is the mean energy of the middle 80% of its filled states, over all its element's atoms, and its marks are the means around their 10% and 90% points. Its count includes its share of the bonds, so a formally empty shell has one too.", "What a shell has below the lowest energy that is counted, as in the 2s bands of N, O and F, is left out, so its count can be short.", "Energies are from the valence-band top, and states are counted down to −12 eV, or −17 for K 3p. A shell may have gaps between its marks, so its centre is a mean and needn't be a level. Weight in a distant band can pull a mark far out, and the centre too.", "The shares of the highest filled and the lowest empty state are means over any states that are degenerate with them. Those within 0.3 eV can differ, since a flatter band nearby can outweigh that state.", "The rest of the states lies in shells that aren't named, such as most elements' outer s, or in no orbital, as between the atoms. Most metals' empty p shells aren't projected on, so their neighbours' counts and shares take in part of that weight.", "The remaining notes are on the crystal's structure and ground state.", "The gap of a halide in r²SCAN is typically 25 to 35% too narrow, by our tests."], "values": {"filled_shells": {"K 3p": {"electrons_per_atom": 6.0, "centre_eV": -12.49, "lower_mark_eV": -12.5, "upper_mark_eV": -12.4}, "Ru 4d": {"electrons_per_atom": 6.3, "centre_eV": -2.67, "lower_mark_eV": -5.3, "upper_mark_eV": -0.1}, "O 2p": {"electrons_per_atom": 3.9, "centre_eV": -7.19, "lower_mark_eV": -9.0, "upper_mark_eV": -1.7}, "N 2p": {"electrons_per_atom": 2.6, "centre_eV": -8.07, "lower_mark_eV": -8.9, "upper_mark_eV": -3.2}, "Cl 3p": {"electrons_per_atom": 5.5, "centre_eV": -2.3, "lower_mark_eV": -3.9, "upper_mark_eV": -1.1}}, "shares_within_0.3_eV_of_the_valence_band_top_percent": {"Ru 4d": 64, "Cl 3p": 33, "the rest": 2}, "shares_within_0.3_eV_of_the_conduction_band_bottom_percent": {"N 2p": 36, "Ru 4d": 32, "O 2p": 19, "Cl 3p": 10, "the rest": 4}, "shares_of_the_highest_filled_state_percent": {"Ru 4d": 63, "Cl 3p": 36, "the rest": 1}, "shares_of_the_lowest_empty_state_percent": {"N 2p": 36, "Ru 4d": 32, "O 2p": 20, "Cl 3p": 8, "the rest": 5}}, "structure": {"cell": {"a": 13.225, "b": 10.395, "c": 6.977}, "sites": [["K", "8d", 0.1458, 0.0013, 0.1446], ["Ru", "4c", 0.1071, 0.25, 0.674], ["O", "4c", 0.451, 0.25, 0.1091], ["N", "4c", 0.0089, 0.25, 0.5119], ["Cl", "4c", 0.0041, 0.25, 0.9554], ["Cl", "4c", 0.2227, 0.25, 0.4091], ["Cl", "4c", 0.2513, 0.25, 0.8777], ["Cl", "8d", 0.112, 0.0206, 0.6847]], "relaxed_in": "r²SCAN", "starting_structure": "a measured one from the Crystallography Open Database"}, "ground_state": {"method": "r²SCAN", "program": "our DFT code", "energy_above_hull_meV_per_atom": 0, "magnetic_order": "none"}, "notes_on_the_results": {"notes": ["The highest energy at which K 3p holds most of the states is −12.40 eV, and the next band begins 3.35 eV above that."]}, "run_times": {"this_property": ["Our DFT code, r²SCAN single point with density of states (40 atoms, 36 k-points, 240-point k-mesh for the density of states): 2.2 min on 16 vCPUs (AMD EPYC)."]}}